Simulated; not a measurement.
{"formula": "YAg", "space_group": "Pnma", "property": "optical response and colour of a metal", "method": {"name": "r²SCAN", "program": "dft", "known_error": "In our tests on 21 metals, its reflectance near 633 nm missed the measured one by 4 percentage points in the median, but by 19 to 28 in copper, TiN and AuAl₂, and in an earlier test by 38 in VN."}, "notes": ["The spectrum is that of independent particles, without local fields or spin–orbit coupling. The free electrons' damping isn't calculated, but taken as 0.1 eV. The transitions between bands are smeared by 0.1 eV, and their lifetimes, which would smooth peaks and dips, are left out.", "A reflectance is a flat surface's at normal incidence, and the colour is that of its mirror reflection in daylight. They and ε are means over polarisations. The film is free-standing and has that mean ε, and the sunlight is AM1.5G. The sphere is far smaller than the wavelength, and a value for a range is a mean over photon energy.", "r²SCAN puts the filled d bands of Ag too high, so any transitions from them begin too low, in a true metal by some tenths of an eV.", "The lowest plasmon is taken as the first energy at which ε₁ rises through zero with an ε₂ under 2, or under 5 if that zero is sharp. The strongest peak of energy loss can lie far higher. Over 8 eV ε₁ often grazes zero, so the plasmon can be many eV wide, and another zero could have counted. Its energy hasn't been tested against measurement."], "values": {"unscreened_plasma_energy_of_free_electrons_eV": 2.98, "least_unscreened_plasma_energy_over_polarisations_eV": 2.4, "polarisation_of_plasmon_and_onset": "along a", "lowest_plasmon_eV": 11.22, "interband_onset_eV": null, "reflectance_percent": {"450 nm": 46, "550 nm": 50, "633 nm": 56, "650 nm": 57}, "permittivity_at_633_nm": {"ε1": -6.9, "ε2": 11}, "interband_ε2": {"0.5 eV": 75, "0.75 eV": 54, "1 eV": 35, "1.25 eV": 27, "1.5 eV": 19, "2 eV": 11, "3 eV": 8.0, "5 eV": 3.7}, "plasmonic_quality_−ε1/ε2_at_633_nm": 0.61, "colour_CIELAB": {"L*": 76, "a*": 2, "b*": 5, "C*": 5}, "sunlight_absorbed_by_an_opaque_piece_percent": 40, "daylight_through_a_10_nm_film_percent": 41, "width_of_hyperbolic_range_eV": 0.0, "absorption_of_a_small_sphere_in_water_um2_per_um3": {"400 to 700 nm": 26, "700 to 1350 nm": 7.1}, "mean_interband_ε2_from_800_to_2500_nm": 39}, "structure": {"cell": {"a": 7.327, "b": 4.822, "c": 5.593}, "sites": [["Y", "4c", 0.1858, 0.25, 0.1505], ["Ag", "4c", 0.0332, 0.25, 0.6479]], "relaxed_in": "r²SCAN", "starting_structure": "a calculated one from the Alexandria database"}, "ground_state": {"method": "r²SCAN", "program": "dft", "energy_above_hull_meV_per_atom": 21, "magnetic_order": "none"}, "notes_on_the_results": {"notes": ["The free electrons' plasma energy is 2.98 eV (3.4 along a, 3.1 along b and 2.4 along c). The plasmon is given for light polarised along a, where the crystal conducts best. That polarisation's ε₁ first rises through zero at 3.71 eV, but with an ε₂ of 3.9 that is too damped to count as a plasmon. With such a loss a zero counts only if its width is under a fifth of its energy, and this one's width is 1.83 eV. The lowest zero that is sharp, or has little loss, is the plasmon at 11.22 eV. By axis, the lowest plasmons are: none under 8 eV (a zero at 3.71 eV is too damped) along a, none under 8 eV (a zero at 2.02 eV is too damped) along b and 4.76 eV (a zero at 0.29 eV is too damped) along c.", "Up to 8 eV, the mean ε₂ of the transitions between bands has a local peak of 6.7 at 6.5 eV. For light polarised along a, the ε₂ of the transitions between bands is already over 1 at 0.3 eV, the lowest energy that is looked at, so no onset is given. A clear window, in which it stays under 1 just above the plasmon, is looked for only where the plasmon lies under 5 eV.", "At 633 nm, by axis, ε is −9.5 + 12i along a, −0.61 + 6.5i along b and −10 + 15i along c. Depending on the polarisation, it reflects 65% along a, 37% along b and 66% along c, a contrast of 29 points.", "Between 0.5 and 5 eV, a small sphere of it in water absorbs with its most prominent peak at 4.32 eV, where its cross-section for each volume is 77 μm² per μm³ and ε is −1.2 + 3.6i for the polarisation that absorbs most. The sphere's plasmon needs ε₁ near −3.5 and a small ε₂.", "From 2.03 eV to 4.11 eV, ε₁ is negative for one polarisation and positive for another, and that is the widest of several such stretches. But to count as hyperbolic it has to be larger in size than ε₂ in both, and no such range is 0.05 eV wide. Within that stretch it comes nearest at 2.32 eV, where ε is −5.9 + 8.0i along a, 3.8 + 7.3i along b and −7.0 + 12i along c.", "The remaining notes are on the crystal's structure and ground state.", "The crystal lies 21 meV per atom above another structure of this formula, a measured one (COD 1509564) in space group Pm-3m."]}, "run_times": {"this_property": ["r²SCAN single point with independent-particle optics (8 atoms, 320 k-points, 160-point k-mesh for the optics, 138 bands, k·p interpolation between the k-points): 51 s on 4 vCPUs (AMD EPYC)."]}}